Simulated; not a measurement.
{"material": "amorphous Ge₃₉Si₁₀Te₃₁Se₂₀", "family": "selector and phase-change alloys", "design": {"base": "Ge", "second": "Si", "second_percent": 10, "third": "Se", "third_percent": 20, "fourth": "Te", "fourth_percent": 31}, "nominal_atomic_percent": {"Ge": 39.0, "Se": 20.0, "Si": 10.0, "Te": 31.0}, "method": "One cell of this glass, which learned potentials quenched from the melt and DFT then relaxed. One cell's values scatter about the glass's. The melts were cooled under a load, which was chosen to bring six trial glasses near their measured densities. So fast a quench leaves more disorder than a real glass has, and the composition may really crystallise or unmix. VASP then calculated the cells in r²SCAN+rVV10 at one k-point, without spin. A cell counts as relaxed if no force is over 0.15 eV/Å. A learned potential proposes how the ions follow a strain or a field, and directions in which it slides are pinned. That can leave one cell's modulus a fifth too high. The moduli are Voigt's averages, an upper bound. Neighbours are counted within 0.4 Å of the sum of their covalent radii but not across four-membered rings, and their means are over the atoms. The mean bond length averages each kind of bond's median. The formation energy is from the elements' crystals and molecules, whose runs had their own cutoff and k-meshes, with no correction. The electrons' responses are plain r²SCAN's. The spectrum is of independent electrons on a finer mesh, with the empty bands raised by HSE06's shift. Tauc's line is fitted where α is 100,000 to 400,000 per cm. The index is at 1550 nm, from that spectrum alone. The index leaves out the defects' absorption, below the Tauc gap or under 0.25 eV in r²SCAN. A nearly gapless cell's index can be a fifth from the others'.", "check_against_measurements": {"summary": "Against measurements on chalcogenide films and glasses, this method's mean error, and its root-mean-square error in a change, were: density 3% low and 4% (32 cases, and 1 with no value); Young's modulus 14% low and 20% (32 cases); index 7% high and 11% (18 cases); dielectric constant κ 4% high and 24% (8 cases, and 2 with no value); Tauc gap 22% low and 29% (27 cases). Over amorphous materials of all sorts, they were 1% high and 2% for 50 bond lengths, and 1% high and 13% for 53 coordination numbers. Between like materials the Tauc gap did no better than predicting no change. There were too few cases to judge dielectric constant κ. No formation energy or thermal conductivity was compared.", "properties": {"density": {"bar": "met", "least_change_taken_as_resolved": "10%"}, "Young's modulus": {"bar": "missed, with an error in a change of 20%, against a bar of 13% and 44% for predicting no change", "least_change_taken_as_resolved": "22%"}, "refractive index": {"bar": "missed, with an error in a change of 11%, against a bar of 3.5% and 22% for predicting no change", "least_change_taken_as_resolved": "13%"}, "mean bond length": {"bar": "missed, with an error in a change of 2.7% among films, against a bar of 2% and 22% for predicting no change", "least_change_taken_as_resolved": "4%"}, "mean coordination number": {"bar": "missed, with an error in a change of 13% (15% among films), against a bar of 10% and 69% for predicting no change", "least_change_taken_as_resolved": "17%"}}, "failed": {"Tauc gap, between like materials": "an error in a change of 29%, against a bar of 9% and 24% for predicting no change"}}, "atoms_in_the_cell": {"Ge": 39, "Se": 20, "Si": 10, "Te": 31}, "density_g_per_cm3": 4.842, "youngs_modulus_gpa": 27.296, "mean_coordination": 2.98, "mean_bond_length_angstrom": 2.566, "formation_energy_ev_per_atom": -0.027, "bulk_modulus_gpa": 21.23, "shear_modulus_gpa": 10.615, "failures": [], "structure_from_the_learned_potential": {"cubic_cell_side_angstrom": 14.329, "positions_angstrom": {"Ge": [[2.194, 12.194, 5.812], [10.353, 4.722, 9.385], [2.15, 6.415, 7.051], [1.228, 8.709, 7.333], [6.217, 6.913, 8.065], [13.105, 3.963, 12.319], [14.243, 13.449, 5.778], [2.185, 0.32, 9.9], [12.013, 11.655, 8.853], [13.685, 0.451, 3.73], [0.389, 8.037, 13.12], [0.744, 5.393, 5.225], [1.195, 1.515, 13.997], [10.805, 6.967, 1.807], [4.435, 7.028, 6.374], [9.786, 5.17, 6.986], [1.922, 12.06, 1.311], [5.548, 12.417, 2.209], [8.441, 7.279, 6.937], [10.068, 13.067, 9.747], [2.558, 1.626, 6.264], [3.271, 12.762, 3.254], [8.243, 2.295, 4.485], [4.031, 1.959, 10.324], [6.55, 3.067, 12.289], [7.354, 13.341, 3.579], [9.213, 0.008, 2.209], [7.088, 6.153, 13.323], [4.08, 9.62, 13.408], [11.549, 0.699, 10.548], [1.277, 10.776, 10.549], [1.624, 1.588, 3.921], [1.323, 13.32, 13.577], [13.305, 7.721, 10.987], [13.934, 7.359, 4.245], [6.254, 8.121, 1.767], [7.749, 3.955, 2.491], [13.873, 4.774, 1.431], [7.62, 1.572, 8.594]], "Se": [[8.446, 7.698, 4.55], [11.859, 7.573, 5.375], [8.12, 8.436, 12.927], [13.516, 12.266, 13.005], [0.959, 2.101, 8.028], [8.108, 3.558, 6.541], [8.734, 11.673, 4.556], [13.859, 13.118, 9.488], [3.587, 13.93, 6.881], [8.956, 6.351, 10.394], [6.25, 4.839, 9.301], [4.306, 3.251, 6.498], [11.383, 9.045, 11.646], [7.976, 6.472, 1.356], [5.497, 3.275, 1.679], [6.617, 0.615, 5.154], [5.148, 5.815, 4.44], [13.631, 7.235, 1.9], [3.475, 0.792, 2.704], [13.302, 4.09, 6.141]], "Si": [[9.957, 7.392, 12.162], [6.458, 1.932, 0.128], [8.665, 13.695, 7.912], [6.22, 7.798, 4.107], [11.527, 5.322, 5.345], [7.658, 10.421, 9.194], [4.303, 3.767, 8.742], [9.858, 13.163, 5.894], [13.821, 0.316, 7.756], [12.606, 13.344, 0.445]], "Te": [[3.878, 3.336, 12.497], [2.486, 8.45, 11.498], [12.882, 5.239, 9.876], [3.049, 12.547, 11.78], [0.406, 1.732, 11.46], [12.117, 11.818, 6.116], [2.761, 10.624, 8.243], [9.023, 2.169, 0.722], [1.835, 4.178, 3.145], [10.606, 0.812, 4.382], [6.96, 10.505, 1.042], [5.809, 13.809, 14.286], [10.88, 5.593, 13.711], [6.244, 0.65, 10.868], [9.603, 9.372, 7.946], [0.98, 9.448, 4.829], [2.281, 9.513, 1.119], [4.631, 7.045, 0.042], [5.037, 9.445, 5.57], [10.941, 4.514, 3.046], [9.382, 2.516, 10.523], [13.855, 12.336, 2.483], [8.59, 11.552, 11.269], [13.295, 9.055, 8.634], [10.236, 12.528, 0.626], [11.584, 1.418, 7.921], [0.903, 5.352, 13.373], [5.9, 8.731, 9.876], [12.87, 1.499, 0.501], [6.582, 12.25, 7.823], [2.354, 5.27, 9.355]]}}, "structure_relaxed_by_dft": {"cubic_cell_side_angstrom": 14.368, "positions_angstrom": {"Ge": [[2.125, 12.216, 5.812], [10.433, 4.782, 9.497], [2.112, 6.455, 7.101], [1.192, 8.786, 7.361], [6.218, 6.87, 8.131], [13.26, 4.028, 12.436], [14.231, 13.457, 5.647], [2.152, 0.281, 9.788], [12.033, 11.563, 8.755], [13.641, 0.349, 3.544], [0.55, 8.244, 13.35], [0.71, 5.408, 5.27], [1.138, 1.523, 13.994], [10.881, 6.988, 1.888], [4.422, 6.984, 6.434], [9.806, 5.174, 7.086], [1.8, 12.036, 1.293], [5.474, 12.523, 2.247], [8.422, 7.275, 6.999], [10.152, 13.047, 9.832], [2.631, 1.623, 6.225], [3.142, 12.825, 3.277], [8.355, 2.434, 4.519], [4.048, 1.891, 10.285], [6.533, 3.045, 12.265], [7.342, 13.508, 3.541], [9.246, 0.094, 2.22], [7.23, 6.158, 13.386], [4.264, 9.629, 13.367], [11.868, 0.565, 10.59], [1.26, 10.737, 10.694], [1.56, 1.642, 3.929], [1.267, 13.36, 13.606], [13.453, 7.835, 11.1], [13.969, 7.374, 4.302], [6.252, 8.139, 1.796], [7.578, 4.054, 2.538], [13.983, 4.724, 1.429], [7.97, 1.547, 8.844]], "Se": [[8.426, 7.579, 4.589], [11.849, 7.581, 5.362], [8.182, 8.477, 13.045], [13.512, 12.313, 12.913], [0.954, 2.059, 7.941], [8.14, 3.515, 6.683], [8.727, 11.781, 4.505], [13.869, 13.135, 9.396], [3.566, 13.935, 6.939], [9.042, 6.446, 10.493], [6.292, 4.811, 9.423], [4.41, 3.247, 6.536], [11.467, 9.137, 11.709], [8.018, 6.49, 1.432], [5.372, 3.378, 1.573], [6.695, 0.733, 5.176], [5.114, 5.796, 4.454], [13.67, 7.2, 1.95], [3.282, 0.766, 2.505], [13.3, 4.11, 6.208]], "Si": [[10.046, 7.483, 12.266], [6.408, 1.985, 0.101], [8.811, 13.676, 7.951], [6.2, 7.772, 4.144], [11.527, 5.322, 5.386], [7.663, 10.471, 9.194], [4.369, 3.743, 8.769], [9.928, 13.188, 5.864], [13.833, 0.291, 7.62], [12.538, 13.325, 0.33]], "Te": [[3.835, 3.245, 12.5], [2.539, 8.438, 11.536], [12.977, 5.299, 10.013], [3.006, 12.564, 11.795], [0.395, 1.863, 11.408], [12.141, 11.768, 6.018], [2.676, 10.686, 8.351], [8.967, 2.289, 0.778], [1.877, 4.269, 3.176], [10.737, 0.798, 4.401], [6.875, 10.566, 1.082], [5.682, 13.909, 14.339], [10.937, 5.65, 13.804], [6.338, 0.626, 10.88], [9.59, 9.413, 7.928], [0.985, 9.5, 4.82], [2.369, 9.485, 0.998], [4.715, 7.036, 14.339], [5.056, 9.424, 5.64], [10.954, 4.501, 3.09], [9.694, 2.544, 10.74], [13.673, 12.136, 2.327], [8.607, 11.551, 11.288], [13.261, 8.978, 8.597], [10.107, 12.653, 0.521], [11.643, 1.426, 7.984], [1.005, 5.494, 13.505], [5.886, 8.79, 9.861], [12.783, 1.428, 0.43], [6.644, 12.345, 7.842], [2.382, 5.229, 9.369]]}}, "run_times": ["melt and quench on a learned NEP in LAMMPS, and an anneal on PET-MAD-S 1.6, 6 runs (100 atoms): 1,511 to 1,551 s each on 4 vCPUs (AMD EPYC).", "r²SCAN+rVV10 relaxation in VASP, 6 runs (100 atoms): 465 to 1,020 s each on 16 vCPUs (AMD EPYC, Intel Xeon).", "r²SCAN response to a field in VASP, 3 runs (100 atoms): 1,201 to 2,413 s each on 16 vCPUs (AMD EPYC, Intel Xeon).", "r²SCAN+rVV10 force constants in VASP, 3 runs (100 atoms): 588 to 713 s each on 16 vCPUs (AMD EPYC).", "r²SCAN+rVV10 elastic constants in VASP, 6 runs (100 atoms): 674 to 1,163 s each on 16 vCPUs (AMD EPYC, Intel Xeon).", "HSE06 levels in VASP, 4 runs (100 atoms): 156 to 191 s each on 16 vCPUs (AMD EPYC, Intel Xeon).", "r²SCAN optical spectrum in VASP, 4 runs (100 atoms): 417 to 704 s each on 16 vCPUs (AMD EPYC, Intel Xeon).", "r²SCAN response to a field in VASP, with no result: 6,408 s on 16 vCPUs (AMD EPYC)."]}